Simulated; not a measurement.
{"series": "A vacancy of O, in a stack of amorphous HfO₂ between TiN(001) electrodes, by its depth", "what_changes": "its depth", "about": "These values are gathered from the members' own records, and the series may have further members that aren't given here. A pair of members is compared in the methods that have both. The methods disagree on it if two put it in opposite orders, each by more than any stated margin, and it's otherwise too close to tell if one is within that margin. Signs are counted likewise. A percentage is null where the mean size is within the margin. Agreement between methods doesn't show that they're right.", "quantities": [{"quantity": "the formation energy at the electrode's Fermi level, with atoms from their elements, in eV", "methods_and_checks": ["Plane-wave PAW DFT, with waves that fade out about a cutoff of 510 eV and end at 561, a shifted 2×2×1 k-mesh and 0.2 eV of Gaussian smearing, extrapolated to none. The meta-GGA r²SCAN relaxed all the atoms, and so did the screened hybrid HSE06 for a defect that was put over 3.5 Å into the oxide. The other values, with the meta-GGA LAK's and the GGA PBEsol's, are single points on r²SCAN's structures. Each functional's last run had a search for lower electronic states, and a free spin unless a note says otherwise. A hybrid gives the oxide the widest gap of these, and is the least suited to the metal. Against 10 measured barriers for electrons, in stacks with stoichiometric interfaces, HSE06 was 1.34 eV off on average (42% of their size), mostly too low. That failed our check, as it did no better between like cases than predicting no change. Against 8 measured barriers for electrons, in stacks with oxidised interfaces, HSE06 was 0.80 eV off on average (25% of their size), mostly too low. That failed our check, as it did no better between like cases than predicting no change. A defect's shift of the barrier had the measured sign in 9 of 9 cases in HSE06, as a median over sites, though 7 of those medians were under 0.1 eV. No formation energy or size of a shift was checked. The members also differ in their sites' own bonding. The cell is neutral, so any charge on the defect comes from the electrodes, whose Fermi level sets it. Every value is for this cell's 8.6 × 10¹³ defects per cm², with no correction to a lone defect. Inside the oxide that density favours smaller charges, lowers a positive defect's levels and raises a negative one's. No value has vibrations or temperature. "], "members": [{"member": "2.0 Å from the electrode's outer plane at interface 1, where O150 had two Hf and one Ti", "HSE06": 5.72, "LAK": 5.99, "r²SCAN": 6.02, "PBEsol": 5.64}, {"member": "4.3 Å from the electrode's outer plane at interface 1, in the amorphous HfO₂, where O153 had two Hf", "note": "The functionals give it different charges, as the electrode's gain shows, and so different shifts. It's only metastable here: a relaxation in which the vacancy hopped or its surroundings rebonded gave a lower formation energy, of about 5.78 eV in HSE06. In HSE06 the spins of far atoms differ from the clean stack's, which adds noise to that energy.", "HSE06": 6.27, "LAK": 6.46, "r²SCAN": 6.46}, {"member": "6.2 Å from the electrode's outer plane at interface 1, in the amorphous HfO₂, where O141 had three Hf", "note": "Its charge state is +2 in HSE06, LAK and r²SCAN. In HSE06 and r²SCAN the bonding also changed over 5 Å from the defect (14 bonds), which is particular to this model, and the bands' shifts include that dipole. Atoms there moved by up to 1.1 Å, so in another cell the energy could differ by half an eV or more. By a continuum model that is good to about a factor of two, with a charge of +2 its periodic copies raise the formation energy by roughly 0.1 eV, against a lone defect's between the same electrodes.", "HSE06": 5.28, "LAK": 6.41, "r²SCAN": 6.02}, {"member": "7.0 Å from the electrode's outer plane at interface 1, in the amorphous HfO₂, where O207 had three Hf", "note": "Its charge state is 0 in HSE06, LAK and r²SCAN. In r²SCAN the bonding also changed over 5 Å from the defect (O223–Hf224), which is particular to this model, and the bands' shifts include that dipole.", "HSE06": 6.5, "LAK": 6.69, "r²SCAN": 6.79}, {"member": "9.2 Å from the electrode's outer plane at interface 1, in the amorphous HfO₂, where O194 had three Hf", "note": "Its charge state is +2 in HSE06 and r²SCAN and 0 in LAK. In HSE06 and r²SCAN the bonding also changed over 5 Å from the defect (10 bonds), which is particular to this model, and the bands' shifts include that dipole. Atoms there moved by up to 1.0 Å, so in another cell the energy could differ by half an eV or more. In LAK charge +2 is only 0.16 eV higher, and may well be the lower for a lone defect. By a continuum model that is good to about a factor of two, with a charge of +2 its periodic copies raise the formation energy by roughly 0.2 eV, against a lone defect's between the same electrodes.", "HSE06": 5.91, "LAK": 6.38, "r²SCAN": 6.09}, {"member": "7.2 Å from the electrode's outer plane at interface 2, in the amorphous HfO₂, where O145 had three Hf", "note": "Its charge state is 0 in HSE06 and +1 in LAK and r²SCAN. It's only metastable here: a relaxation in which the vacancy hopped or its surroundings rebonded gave a lower formation energy, of about 5.56 eV in HSE06 and about 5.60 eV in r²SCAN. In HSE06 and r²SCAN the bonding also changed over 5 Å from the defect (Hf192–O276, Hf199–O282 and Hf185–O280), which is particular to this model, and the bands' shifts include that dipole. In HSE06 charge +1 is only 0.07 eV higher. In LAK charge 0 is only 0.07 eV higher. In r²SCAN charge 0 is only 0.09 eV higher.", "HSE06": 6.04, "LAK": 6.39, "r²SCAN": 6.31}, {"member": "5.5 Å from the electrode's outer plane at interface 2, in the amorphous HfO₂, where O146 had three Hf", "note": "Its charge state is +2 in HSE06 and r²SCAN and 0 in LAK. In r²SCAN O271 has left its site, 7.1 Å from the electrode's outer plane at interface 2, in the amorphous HfO₂, for a place 1.9 Å away and 6.1 Å from the electrode's outer plane at interface 2, in the amorphous HfO₂. So the values are of the defect together with that rearrangement. The values in LAK are of another structure than r²SCAN's lowest, which doesn't have the same rearrangement. In HSE06 and r²SCAN the bonding also changed over 5 Å from the defect (Hf134–O159, Hf138–O250 and Hf165–O203), which is particular to this model, and the bands' shifts include that dipole. In LAK charge +2 is only 0.04 eV higher, and may well be the lower for a lone defect.", "HSE06": 5.85, "LAK": 6.54, "r²SCAN": 6.11}, {"member": "4.3 Å from the electrode's outer plane at interface 2, in the amorphous HfO₂, where O267 had three Hf", "HSE06": 6.39, "LAK": 6.61, "r²SCAN": 6.65}, {"member": "2.2 Å from the electrode's outer plane at interface 2, where O261 had three Hf and one Ti", "note": "In r²SCAN N18 has left its own site and taken the O's, so the values include that move, and the vacancy is no longer at the place given. The barrier's shift is this form's, and not the defect's in general. In r²SCAN another form, in which no atom has left its site, is 1.11 eV higher, and at this cell's density shifts it by +0.01 eV instead of +0.12.", "HSE06": 5.06, "LAK": 5.42, "r²SCAN": 5.5, "PBEsol": 5.25}], "agreement": {"margin": 0.05, "all methods": {"on_each_member's_sign": {"agree": 9, "disagree": 0}, "on_each_pair's_order": {"agree": 28, "disagree": 4, "too_close_to_tell": 4}}, "LAK against HSE06": {"on_each_member's_sign": {"agree": 9, "disagree": 0}, "on_each_pair's_order": {"agree": 28, "disagree": 4, "too_close_to_tell": 4}, "mean_difference": 0.43, "mean_absolute_difference_as_percent_of_the_mean_size": 7.3, "mean_absolute_difference_in_changes_between_members_as_percent_of_their_mean_size": 56.4}, "r²SCAN against HSE06": {"on_each_member's_sign": {"agree": 9, "disagree": 0}, "on_each_pair's_order": {"agree": 34, "disagree": 0, "too_close_to_tell": 2}, "mean_difference": 0.326, "mean_absolute_difference_as_percent_of_the_mean_size": 5.5, "mean_absolute_difference_in_changes_between_members_as_percent_of_their_mean_size": 29.9}, "PBEsol against HSE06": {"on_each_member's_sign": {"agree": 2, "disagree": 0}, "on_each_pair's_order": {"agree": 1, "disagree": 0}, "mean_difference": 0.055, "mean_absolute_difference_as_percent_of_the_mean_size": 2.5, "mean_absolute_difference_in_changes_between_members_as_percent_of_their_mean_size": 40.9}}}, {"quantity": "the shift of the electron barrier at the nearer interface, in eV", "methods_and_checks": ["Plane-wave PAW DFT, with waves that fade out about a cutoff of 510 eV and end at 561, a shifted 2×2×1 k-mesh and 0.2 eV of Gaussian smearing, extrapolated to none. The meta-GGA r²SCAN relaxed all the atoms, and so did the screened hybrid HSE06 for a defect that was put over 3.5 Å into the oxide. The other values, with the meta-GGA LAK's and the GGA PBEsol's, are single points on r²SCAN's structures. Each functional's last run had a search for lower electronic states, and a free spin unless a note says otherwise. A hybrid gives the oxide the widest gap of these, and is the least suited to the metal. Against 10 measured barriers for electrons, in stacks with stoichiometric interfaces, HSE06 was 1.34 eV off on average (42% of their size), mostly too low. That failed our check, as it did no better between like cases than predicting no change. Against 8 measured barriers for electrons, in stacks with oxidised interfaces, HSE06 was 0.80 eV off on average (25% of their size), mostly too low. That failed our check, as it did no better between like cases than predicting no change. A defect's shift of the barrier had the measured sign in 9 of 9 cases in HSE06, as a median over sites, though 7 of those medians were under 0.1 eV. No formation energy or size of a shift was checked. The members also differ in their sites' own bonding. The cell is neutral, so any charge on the defect comes from the electrodes, whose Fermi level sets it. Every value is for this cell's 8.6 × 10¹³ defects per cm², with no correction to a lone defect. Inside the oxide that density favours smaller charges, lowers a positive defect's levels and raises a negative one's. No value has vibrations or temperature. "], "members": [{"member": "2.0 Å from the electrode's outer plane at interface 1, where O150 had two Hf and one Ti", "HSE06": -0.04, "LAK": -0.02, "r²SCAN": -0.03, "PBEsol": -0.04}, {"member": "4.3 Å from the electrode's outer plane at interface 1, in the amorphous HfO₂, where O153 had two Hf", "note": "The functionals give it different charges, as the electrode's gain shows, and so different shifts. It's only metastable here: a relaxation in which the vacancy hopped or its surroundings rebonded gave a lower formation energy, of about 5.78 eV in HSE06. In HSE06 the spins of far atoms differ from the clean stack's, which adds noise to that energy.", "HSE06": -0.04, "LAK": 0.03, "r²SCAN": -0.07}, {"member": "4.3 Å from the electrode's outer plane at interface 2, in the amorphous HfO₂, where O267 had three Hf", "HSE06": 0.0, "LAK": -0.01, "r²SCAN": -0.02}, {"member": "2.2 Å from the electrode's outer plane at interface 2, where O261 had three Hf and one Ti", "note": "In r²SCAN N18 has left its own site and taken the O's, so the values include that move, and the vacancy is no longer at the place given. The barrier's shift is this form's, and not the defect's in general. In r²SCAN another form, in which no atom has left its site, is 1.11 eV higher, and at this cell's density shifts it by +0.01 eV instead of +0.12.", "HSE06": 0.12, "LAK": 0.13, "r²SCAN": 0.12, "PBEsol": 0.12}], "agreement": {"margin": 0.02, "all methods": {"on_each_member's_sign": {"agree": 1, "disagree": 1, "too_close_to_tell": 2}, "on_each_pair's_order": {"agree": 3, "disagree": 2, "too_close_to_tell": 1}}, "LAK against HSE06": {"on_each_member's_sign": {"agree": 1, "disagree": 1, "too_close_to_tell": 2}, "on_each_pair's_order": {"agree": 3, "disagree": 1, "too_close_to_tell": 2}, "mean_difference": 0.0225, "mean_absolute_difference_as_percent_of_the_mean_size": 55.0, "mean_absolute_difference_in_changes_between_members_as_percent_of_their_mean_size": 48.1}, "r²SCAN against HSE06": {"on_each_member's_sign": {"agree": 3, "disagree": 0, "too_close_to_tell": 1}, "on_each_pair's_order": {"agree": 4, "disagree": 0, "too_close_to_tell": 2}, "mean_difference": -0.01, "mean_absolute_difference_as_percent_of_the_mean_size": 30.0, "mean_absolute_difference_in_changes_between_members_as_percent_of_their_mean_size": 26.9}, "PBEsol against HSE06": {"on_each_member's_sign": {"agree": 2, "disagree": 0}, "on_each_pair's_order": {"agree": 1, "disagree": 0}, "mean_difference": 0.0, "mean_absolute_difference_as_percent_of_the_mean_size": 0.0, "mean_absolute_difference_in_changes_between_members_as_percent_of_their_mean_size": 0.0}}}]}